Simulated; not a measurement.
{"formula": "KDy(C2O4)(SO4)·H2O", "space_group": "P2_1/c", "property": "refractive index and optical absorption", "method": {"name": "r²SCAN+rVV10 by independent particles, moved to HSE06's gap, without excitons, local fields, phonons or spin–orbit coupling", "program": "our DFT code", "known_error": "We have no test with 4f electrons held in the core, and in our tests on 54 other crystals with direct gaps over 1.2 eV, it missed the refractive index measured below the gap by 3% on average."}, "notes": ["The 4f electrons of Dy are held in the core, so every transition from or to them is missing, and the real crystal can absorb light below these onsets.", "The remaining notes are on the crystal's structure and ground state.", "Dy is calculated as trivalent, with its 4f electrons held in the core, so their moment and levels are left out. Its PAW file is pslibrary's, regenerated with an added f projector that was set by agreement with VASP.", "The gap in r²SCAN+rVV10 is usually too narrow, but the 4f levels that are left out, above all Pr's and Tb's, can really lie inside a wide gap, and make the real one narrower still."], "caution": "The crystal's structure or ground state is in some doubt; see the notes after the results.", "structure": {"cell": {"a": 6.498, "b": 8.449, "c": 14.422, "beta": 112.99}, "sites": [["K", "4e", 0.0373, 0.1515, 0.3027], ["Dy", "4e", 0.3305, 0.2441, 0.5858], ["H", "4e", 0.0345, 0.0366, 0.9213], ["H", "4e", 0.2695, 0.4666, 0.4172], ["C", "4e", 0.3658, 0.5333, 0.733], ["C", "4e", 0.4114, 0.0377, 0.7791], ["S", "4e", 0.2636, 0.6655, 0.0273], ["O", "4e", 0.0531, 0.7426, 0.9611], ["O", "4e", 0.1767, 0.093, 0.945], ["O", "4e", 0.2168, 0.052, 0.1707], ["O", "4e", 0.2467, 0.0069, 0.5033], ["O", "4e", 0.2627, 0.1279, 0.723], ["O", "4e", 0.3024, 0.6888, 0.1336], ["O", "4e", 0.348, 0.609, 0.804], ["O", "4e", 0.3943, 0.5538, 0.345], ["O", "4e", 0.4502, 0.7365, 0.0073]], "relaxed_in": "r²SCAN+rVV10", "starting_structure": "a measured one from the Crystallography Open Database"}, "values": {"refractive_index_at_long_wavelengths": 1.64, "electronic_permittivity": 2.7, "refractive_index_at_589_nm": 1.66, "refractive_index_at_589_nm_by_polarisation": {"at 4° from a": 1.64, "along b": 1.66, "nearly perpendicular to the ab plane": 1.68}, "birefringence_at_long_wavelengths": 0.041, "birefringence_at_589_nm": 0.047, "abbe_number": 58, "onset_of_direct_absorption_at_1_per_μm_eV": 5.22, "onset_above_band_gap_eV": 0.16, "onset_of_direct_absorption_at_10_per_μm_eV": 6.46, "direct_absorption_at_589_nm_per_μm": 0, "efficiency_of_an_ideal_solar_cell_0.5_μm_thick_by_direct_absorption_percent": 0.0}, "ground_state": {"method": "r²SCAN+rVV10", "program": "our DFT code", "energy_above_hull_meV_per_atom": 14, "magnetic_order_without_4f_moments": "none"}, "notes_on_the_results": {"notes": ["Every transition is moved up by 1.30 eV, which makes the least direct gap 5.06 eV, as in HSE06. That is also its band gap.", "The transition across r²SCAN+rVV10's least direct gap, at Γ, is forbidden or nearly so: its Kane energy 2|p|²/m is under 0.01 eV. The first transition at that point whose mean Kane energy is 1 eV or more lies 1.51 eV higher.", "Some polarisation reaches 1 per μm at 5.19 eV, and at 5.46 eV all of them do, a spread of 0.27 eV. The first polarisation lies along b and the last at 16° from a, 90° apart.", "Up to 12 eV, the mean ε₂, smoothed by 0.1 eV, has 5 peaks, of which the lowest in energy and the most prominent are 0.43 at 5.7 eV, 1.7 at 7.0 eV, 2.7 at 9.6 eV and 3.2 at 10.2 eV.", "The onsets share the error of HSE06's gap. In our tests on crystals other than halides to which it gave 4 to 6 eV, HSE06 missed 14 measured band gaps by 0.4 eV on average, nearly always too narrow, and 28 edges of absorption by as much, either way.", "The remaining notes are on the crystal's structure and ground state.", "Its volume ends 7% smaller than in the measured structure from which it began."]}, "run_times": {"this_property": ["Our DFT code, HSE06 single point with band energies (64 atoms, 12 k-points, bands at 6 k-points): 8.8 min on 32 vCPUs (AMD EPYC).", "Our DFT code, r²SCAN+rVV10 single point with independent-particle optics (64 atoms, 30 k-points, 367 bands, k·p interpolation between the k-points): 2.6 min on 16 vCPUs (Intel Xeon).", "Our DFT code, r²SCAN+rVV10 single point with independent-particle optics (64 atoms, 30 k-points, 1 k-point for the optics, 121 empty bands): 37 s on 16 vCPUs (AMD EPYC).", "Together these used 5.6 vCPU-hours."]}}